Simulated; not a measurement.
{"formula": "Cs3Y2NpTe6", "space_group": "C2/m", "property": "relaxed structure and formation energy", "method": {"name": "r²SCAN+rVV10", "program": "dft", "known_error": "On compounds of Pa to Cm in our tests, with or without rVV10, it missed over 50 measured formation enthalpies by 0.07 to 0.08 eV per atom and 147 volumes by 2.2% on average. Its competing phases and elements may have used any of our builds."}, "notes": ["A learned potential took the relaxation's first steps, and DFT finished it. No distortion of lower symmetry was looked for, except any that an order of spins or orbitals brings, so the crystal may be unstable against one.", "The values with spin–orbit coupling rest on a further run, with no atom moved and the spins started along c. All the others leave it out. With Pa to Cm we haven't tested the coupling's effect on the formation energy against measurement, and it can differ much between functionals and between programs.", "In our tests the cohesive energies of 22 transition metals missed by 0.4 eV per atom on average, and a compound carries its elements' errors in proportion.", "In our tests the cohesive energies of Th to Cm missed by up to 1 eV per atom.", "A label such as Cs1 counts that element's sites, in the structure's order.", "The formation energy is relative to bcc Cs, hcp Y (ferromagnetic in r²SCAN+rVV10, unlike the real metal; the moments lower that metal by about 40 meV per Y atom), α-Np and trigonal Te.", "Our list of phases has no other structure of this formula, so none was compared.", "A partly filled 5f shell has several states in r²SCAN, and a calculation can end in one that is up to 0.1 eV per atom above the lowest, with another gap and another ranking of the magnetic orders.", "The moments on neptunium are the spins alone, without the orbital moment, which opposes the spin and is usually as large or larger. The real moments on neptunium, and their order, may be quite different, or they may vanish.", "Neptunium has no stable isotope, so this crystal is radioactive.", "Its gap is called direct or indirect in the zone of the magnetic cell, which is twice as large as the crystal's primitive cell and folds its bands.", "With moments on an open 5f shell, the gap in r²SCAN+rVV10 was typically one to two thirds of HSE06's in our tests, both without spin–orbit coupling, which may narrow them.", "With spin–orbit coupling a gap in r²SCAN+rVV10 is usually too narrow, so it needn't be nearer the real one than the gap without.", "r²SCAN+rVV10 can choose the wrong magnetic order, or give one to a crystal that really has none."], "caution": "Some of these results are doubtful; see the notes after them.", "values": {"formation_energy_eV_per_atom": -1.595, "energy_above_hull_meV_per_atom": 3, "cohesive_energy_eV_per_atom": 4.17, "band_gap_eV": 1.17, "gap_is_direct": false, "least_direct_gap_eV": 1.23, "density_g_per_cm3": 5.51, "volume_Å3_per_atom": 39.63, "magnetic_order": "antiferromagnetic", "kind_of_order_is_decided_in_this_method": false, "net_moment_μB_per_formula_unit": 0.0, "formation_energy_with_spin_orbit_eV_per_atom": -1.571, "band_gap_with_spin_orbit_eV": 0.89, "dimensions_of_bonding": 3, "is_polar": false, "nearest_neighbours_Å": {"Y–Te": 3.11, "Np–Te": 3.17, "Cs–Te": 3.75}, "neighbours": {"Cs1": "6 Te (2 at 3.75 and 4 at 3.80 Å)", "Cs2": "6 Te (2 at 3.76, 2 at 3.78 and 2 at 3.80 Å)", "Y": "6 Te at 3.11 Å [YTe₆ octahedron, angles 86 to 93°]", "Np": "6 Te at 3.17 Å [NpTe₆ octahedron, angles 86 to 94°]", "Te1": "2 Y at 3.11 Å, 1 Np at 3.17 Å and 3 Cs (1 at 3.75 and 2 at 3.78 Å)", "Te2": "2 Y at 3.11 Å, 1 Np at 3.17 Å and 3 Cs (1 at 3.76 and 2 at 3.80 Å)"}, "lowest_mixture_of_other_formulas": [{"formula": "CsYTe2", "space_group": "P6_3/mmc", "share_of_atoms": 0.667, "formation_energy_eV_per_atom": -1.673, "structure_is_by_analogy": true}, {"formula": "CsNpTe2", "space_group": "P6_3/mmc", "share_of_atoms": 0.333, "formation_energy_eV_per_atom": -1.447, "structure_is_from": "Alexandria"}], "energy_above_that_mixture_meV_per_atom": 3}, "structure": {"cell": {"a": 7.866, "b": 13.647, "c": 9.243, "beta": 106.56}, "sites": [["Cs", "2a", 0, 0, 0], ["Cs", "4g", 0, 0.3354, 0], ["Y", "4h", 0, 0.167, 0.5], ["Np", "2d", 0, 0.5, 0.5], ["Te", "4i", 0.2246, 0, 0.6923], ["Te", "8j", 0.234, 0.3301, 0.6931]], "relaxed_in": "r²SCAN+rVV10", "before_relaxation": {"source": "a calculated one from the Alexandria database", "space_group": "C2/m", "cell": {"a": 7.945, "b": 13.779, "c": 9.3, "beta": 106.6}, "sites": [["Cs", "2a", 0, 0, 0], ["Cs", "4g", 0, 0.3339, 0], ["Y", "4h", 0, 0.1667, 0.5], ["Np", "2d", 0, 0.5, 0.5], ["Te", "4i", 0.2262, 0, 0.69], ["Te", "8j", 0.2319, 0.3313, 0.6902]]}}, "notes_on_the_results": {"notes": ["The hull is built from a list of measured and predicted phases of these elements, in the same method. Most of those were relaxed by a learned potential and then loosely by DFT, which in a few left the potential's cell as it was. Where a further search of such a phase's structure and magnetic order ended lower and lowers the hull, that result counts.", "Through its 6 Te, Y shares edges with 3 Y and 3 Np. Through its 6 Te, Np shares edges with 6 Y. That count leaves out Cs.", "Its band edges weren't searched for again with spin–orbit coupling, so its gap with that may be too wide.", "Its orders lie further apart than couplings of spins could put them, mostly by their fillings of the 5f orbitals, so the order is in doubt."]}, "run_times": {"relaxation_and_ground_state": ["The learned potential PET-OMat, first guess at the structure, which DFT may not use (12 atoms): 8 s on 4 vCPUs (AMD EPYC).", "r²SCAN+rVV10 single point, 5 runs (12 atoms, spin-polarised): from 66 s (3×3×3 k-mesh, light settings) to 3.7 min (3×3×3 k-mesh) on 4 vCPUs (Intel Xeon), summing to 9.5 min.", "r²SCAN+rVV10 single point, 5 runs (24 atoms, 12 k-points, spin-polarised, light settings): 23 to 78 s each on 16 vCPUs, summing to 3.6 min.", "r²SCAN+rVV10 relaxation, 4 runs (spin-polarised): from 3.0 min (12 atoms, 45 k-points, 6 steps) to 10 min (24 atoms, 12 k-points, 4 steps) on 16 vCPUs, summing to 24 min.", "r²SCAN+rVV10 single point with band energies, 3 runs (24 atoms, spin-polarised): from 2.2 min (8 k-points, bands at 12 k-points) to 10 min (48 k-points, bands at 28 k-points) on 16 vCPUs, summing to 21 min.", "r²SCAN+rVV10+SOC single point with band energies (24 atoms, 8 k-points, bands at 12 k-points): 42 min on 16 vCPUs (AMD EPYC).", "Together these used 25 vCPU-hours."]}}